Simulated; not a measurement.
{"formula": "La3FeSn", "space_group": "Pm-3m", "property": "Bader charges", "method": {"name": "r²SCAN, with Bader's analysis of the density", "program": "our DFT code", "known_error": "In our tests on over 100 crystals, our DFT code's and VASP's mean charges of an element differed by 0.01 e in the median, and by about 0.3 e at most, in perchlorates, where our DFT code's match a calculation with all the electrons."}, "notes": ["A Bader charge is not an oxidation state: in a salt it's usually smaller, and in an alloy it also counts how the atoms share the space.", "Our own script averages the atoms' charges, and gives any maximum of the density on a bond between two like atoms of a non-metal or metalloid to those atoms.", "Electrons between the atoms, as in an electride, count as an atom's unless the density has a maximum there.", "The values leave out spin–orbit coupling.", "The remaining notes are on the crystal's structure and ground state.", "r²SCAN puts the magnetic metals Cr, Fe and Co too low in energy beside many of their compounds, so one that has been made can seem unstable, most of all where that element is among its competing phases."], "caution": "The crystal's structure or ground state is in some doubt; see the notes after the results.", "values": {"mean_charges_e": {"La": 1.01, "Fe": -1.08, "Sn": -1.94}, "mean_basin_volumes_Å3": {"La": 25.6, "Fe": 18.0, "Sn": 48.3}}, "structure": {"cell": {"a": 5.229}, "sites": [["La", "3c", 0, 0.5, 0.5], ["Fe", "1b", 0.5, 0.5, 0.5], ["Sn", "1a", 0, 0, 0]], "relaxed_in": "r²SCAN", "starting_structure": "a calculated one from the Alexandria database"}, "ground_state": {"method": "r²SCAN", "program": "our DFT code", "energy_above_hull_meV_per_atom": 102, "magnetic_order": "none"}, "notes_on_the_results": {"notes": ["The remaining notes are on the crystal's structure and ground state.", "Another structure of this formula, one from OQMD in space group Pm, lies 7 meV per atom below the crystal."]}, "run_times": {"this_property": ["Our DFT code, r²SCAN single point with Bader charges (5 atoms, 686 k-points): 10 s on 4 vCPUs (AMD EPYC)."]}}